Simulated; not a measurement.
{"formula": "Mg7Sn2Bi2", "space_group": "Cmmm", "property": "elastic stiffness", "method": {"name": "r²SCAN, from the stresses under strains of about 1% with the atoms relaxed, at 0 K", "program": "dft", "known_error": "In our tests of r²SCAN on semiconductors and insulators without moments, the bulk modulus was typically 6% from the measured one (167 crystals), and the shear modulus 4%, mostly too high (57). The strained cells have tetrahedra with Blöchl's correction."}, "notes": ["The constants are the independent ones, in Voigt's notation, with x along a and y in the plane of a and b.", "The first three moduli are a polycrystal's, as Hill's means of Reuss's and Voigt's bounds, and they give the sound speeds and the Debye temperature. The hydrostatic bulk modulus is a single crystal's, in the limit of zero pressure. The minimum conductivity is Cahill's estimate of what vibrations alone would carry in the same solid fully disordered, at high temperature, and isn't the crystal's.", "An elastically stable crystal can still have unstable vibrations.", "The values leave out spin–orbit coupling.", "The remaining notes are on the crystal's structure and ground state.", "Without spin–orbit coupling, the gap in r²SCAN of a compound of Pb, Bi or Po can be far wider than the real one, as it is in PbTe and Bi₂Te₃."], "values": {"bulk_modulus_GPa": 34.6, "shear_modulus_GPa": 21.7, "young_modulus_GPa": 53.7, "poisson_ratio": 0.24, "elastically_stable": true, "elastic_constants_GPa": {"C11": 64.2, "C12": 8.1, "C13": 12.9, "C22": 89.7, "C23": 31.6, "C33": 59.5, "C44": 28.2, "C55": 13.6, "C66": 19.1}, "density_g_per_cm3": 4.38, "hydrostatic_bulk_modulus_GPa": 33.7, "bulk_modulus_bounds_GPa": [33.7, 35.4], "shear_modulus_bounds_GPa": [20.4, 22.9], "universal_anisotropy_index": 0.66, "bulk_over_shear_modulus": 1.6, "young_moduli_along_x_y_z_GPa": [61.4, 72.9, 46.8], "linear_compressibilities_along_x_y_z_per_TPa": [12.6, 6.21, 10.8], "longitudinal_sound_speed_km_per_s": 3.81, "transverse_sound_speed_km_per_s": 2.22, "mean_sound_speed_km_per_s": 2.47, "debye_temperature_K": 241, "minimum_lattice_thermal_conductivity_W_per_m_K": 0.49}, "structure": {"cell": {"a": 9.383, "b": 9.742, "c": 6.851}, "sites": [["Mg", "2a", 0, 0, 0], ["Mg", "4l", 0, 0.5, 0.2725], ["Mg", "8m", 0.25, 0.25, 0.2442], ["Sn", "4i", 0, 0.2777, 0], ["Bi", "4h", 0.2241, 0, 0.5]], "relaxed_in": "r²SCAN", "starting_structure": "a calculated one from the Alexandria database"}, "ground_state": {"method": "r²SCAN", "program": "dft", "energy_above_hull_meV_per_atom": 63, "magnetic_order": "none"}, "run_times": {"this_property": ["r²SCAN relaxation in a fixed cell for the elastic constants, 7 runs (11 atoms, 10×10×10 k-mesh): from 23 s (4 steps) to 48 s (5 steps) on 16 vCPUs (AMD EPYC), summing to 4.5 min.", "r²SCAN single point for the elastic constants (11 atoms, 10×10×10 k-mesh): 18 s on 16 vCPUs (AMD EPYC).", "Together these used 77 vCPU-minutes."]}}